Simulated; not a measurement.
{"reaction": "Bi(NEt2)3 → BiH(NEt2)2 + EtN=CHMe", "what": "β-Hydride elimination from NEt2 in tris(diethylamido)bismuth, in the gas", "ligands": {"NEt2": "diethylamido"}, "about": "Each species is calculated as one uncharged molecule in vacuum, in its lowest form found, whatever its form in a real solid, liquid or vapour. Molecules are chosen to fill series, and some have never been made.", "series": ["β-Hydride elimination from NEt2 in M(NEt2)3, in the gas", "β-Hydride elimination from X in BiX3, in the gas"], "method": {"program": "The DFT code, in Gaussian basis sets, with all electrons and scalar relativity (X2C).", "structures": "Shapes, conformers and spins were searched with the learned potential OrbMol-v2. The lowest few of each spin were then relaxed in PBE0-D3(BJ), which also gave the harmonic vibrations. That used x2c-TZVPPall on C and H, and the energies' basis on other atoms.", "energies": "Single points on those structures, each with a search for lower electronic states, in x2c-TZVPPall (quadruple zeta from K on) with added diffuse functions, and with no counterpoise correction. Open shells are unrestricted, and so is a singlet where that lowers it. Each species has the spin that is lowest in ωB97M-V, which is the main method. ωB97M(2) is a double hybrid.", "thermal_terms": "An ideal gas at 1 bar, of rigid rotors with PBE0-D3(BJ)'s unscaled harmonic vibrations. The entropy of modes under about 100 cm⁻¹ is damped by Grimme's formula. Only one conformer counts, so entropies and free energies of floppy molecules are rough. All the methods share these terms, and the spin–orbit shift.", "charges_and_bond_orders": "Intrinsic charges and spin populations come from the DFT code's own form of intrinsic atomic orbitals, and bond orders are Wiberg–Mayer indices in similar orbitals.", "spin_orbit_coupling": "Its shift is that of self-consistent two-component PBE0, in a triple-zeta basis with spin–orbit core potentials on heavy atoms. A light degenerate radical has its first-order lowering instead, and a free F, Cl or Br atom has its hydride's shift plus that lowering (an atom's from the DFT code's built-in PBE atom)."}, "check_against_measurements": "This kind of step is unchecked, as the check had no such case. On 16 measured enthalpies of reductive elimination (of H2, CH4, SiH4 or a halogen, mostly from groups 13 and 14), ωB97M-V is off by a mean of 11 kJ/mol (3.7%), and passes the marks that were set beforehand.", "check_of_the_search": "Of 139 random reactions that were searched again, with 2.5 times the effort and other random starts, 0 of 263 species and 2 of 32 saddles came out over 4 kJ/mol lower. The largest fall in a barrier was 41 kJ/mol (13%). The reaction enthalpies moved by a mean of 0.1 kJ/mol (0.04%). That leaves out 1 whose repeat hadn't ended.", "products_less_reactants": {"enthalpy_at_298_K_kJ_per_mol": {"ωB97M-V": 75.7, "PBE0-D3(BJ)": 82.7, "r²SCAN-D4": 77.3, "ωB97M(2)": 81.5}, "agreement": "The 4 values agree on its sign. They span 7 kJ/mol, or 9% of ωB97M-V's.", "its_parts_kJ_per_mol": {"ωB97M-V electronic energy": 97.4, "spin–orbit shift": -2.5, "PBE0-D3(BJ) zero-point energy": -19.5, "heating to 298 K": 0.2}, "PBE0-D3(BJ)_entropy_at_298_K_J_per_mol_K": 200, "ωB97M-V_Gibbs_energy_at_1_bar_kJ_per_mol": {"298 K": 16, "500 K": -27, "700 K": -70}, "D3(BJ)_dispersion's_part_of_PBE0's_value_kJ_per_mol": 30.0}, "barrier": {"path": "One step, in the reactant's spin, in which a hydrogen moves from the ligand's β carbon to the centre, through a four-membered ring. No other mechanism was searched, and one may be faster.", "search": "It's the lowest found in 48 tries with the learned potential OrbMol-v2, refined in PBE0-D3(BJ). It was followed downhill to both sides in PBE0-D3(BJ) too.", "check_against_measurements": "This reaction counts as unchecked, as the check had too few cases like it. A check on 9 measured activation energies (of β-hydride elimination from alkyls of B, Al and Ga, and of the decay of SiH4, Si2H6 and GeH4) missed its marks, as only 5 gave a saddle in PBE0. With ωB97M-V added for such saddles, 9 of the same cases give one, and ωB97M-V is off by a mean of 10 kJ/mol (6.3%), and most on Si2H6, whose saddle lies under its products. Its changes between like molecules are 83% off, and too few are clear for a verdict.", "from_the_separate_reactants_to_the_saddle_without_tunnelling": {"enthalpy_at_298_K_kJ_per_mol": {"ωB97M-V": 216.9, "PBE0-D3(BJ)": 205.7, "r²SCAN-D4": 189.1, "ωB97M(2)": 217.5}, "agreement": "The 4 values agree on its sign. They span 28 kJ/mol, or 13% of ωB97M-V's.", "its_parts_kJ_per_mol": {"ωB97M-V electronic energy": 236.2, "spin–orbit shift": -0.5, "PBE0-D3(BJ) zero-point energy": -18.1, "heating to 298 K": -0.7}, "PBE0-D3(BJ)_entropy_at_298_K_J_per_mol_K": -5, "ωB97M-V_Gibbs_energy_at_1_bar_kJ_per_mol": {"298 K": 219, "500 K": 219, "700 K": 218}, "D3(BJ)_dispersion's_part_of_PBE0's_value_kJ_per_mol": 2.5}, "saddle_in_PBE0-D3(BJ)": {"imaginary_wavenumber_cm⁻¹": 831, "breaking": [{"bond": "C–H", "length_Å": 1.624, "order": 0.32}, {"bond": "Bi–N", "length_Å": 2.579, "order": 0.3}], "forming": [{"bond": "Bi–H", "length_Å": 2.069, "order": 0.39}], "moving_hydrogen's_intrinsic_charge_e": -0.21, "centre's_intrinsic_charge_e": 1.07, "atoms_Å": "Bi 0.000 0.000 0.000; C 0.550 4.182 2.409; C 0.138 2.776 2.004; N 0.479 2.453 0.637; C -0.406 2.751 -0.298; C -1.459 3.816 -0.216; H 0.017 4.945 1.840; H 1.618 4.321 2.234; H 0.350 4.351 3.470; H 0.648 2.064 2.655; H -0.938 2.631 2.200; H -0.054 2.578 -1.318; H -1.389 1.467 -0.447; H -0.982 4.794 -0.344; H -2.191 3.684 -1.011; H -1.975 3.816 0.743; C 3.252 -0.929 1.910; C 2.161 0.110 2.131; N 0.824 -0.396 1.910; C 0.260 -1.190 2.977; C -0.143 -0.400 4.215; H 3.120 -1.795 2.561; H 4.238 -0.504 2.115; H 3.241 -1.284 0.877; H 2.252 0.513 3.148; H 2.326 0.961 1.462; H -0.601 -1.728 2.578; H 0.985 -1.960 3.275; H -0.558 -1.070 4.972; H -0.896 0.353 3.977; H 0.709 0.114 4.664; C -1.726 -2.554 -1.462; C -2.495 -1.544 -0.632; N -1.769 -1.143 0.558; C -2.634 -0.434 1.489; C -3.519 -1.363 2.304; H -2.310 -2.873 -2.327; H -1.480 -3.431 -0.861; H -0.787 -2.144 -1.848; H -2.772 -0.674 -1.258; H -3.445 -1.997 -0.329; H -2.015 0.144 2.179; H -3.258 0.306 0.960; H -2.911 -2.055 2.890; H -4.184 -1.955 1.673; H -4.144 -0.788 2.992"}}, "rates": {"method": "Transition-state theory for this one path, with no tunnelling or recrossing. It's capped where the step or its reverse would outrun the collisions of hard spheres 5 Å across. It's the forward rate alone, in the high-pressure limit, so a small molecule at a reactor's pressure can be far slower, and a surface far faster. The rates aren't checked against measurements, and an error of 10 kJ/mol changes one 8-fold at 300 °C. The methods share their entropies, whose error can be tenfold too, and isn't in the spread.", "200 °C": {"log10_of_the_rate_per_s": {"ωB97M-V": -11.1, "PBE0-D3(BJ)": -9.9, "r²SCAN-D4": -8.1, "ωB97M(2)": -11.2}, "spread_across_methods_in_powers_of_ten": 3.1, "in_ωB97M-V": {"set_by": "the saddle", "ΔH_kJ_per_mol": 217, "log10_of_the_prefactor_of_exp(−ΔH/RT)_per_s": 12.8}}, "300 °C": {"log10_of_the_rate_per_s": {"ωB97M-V": -6.8, "PBE0-D3(BJ)": -5.8, "r²SCAN-D4": -4.3, "ωB97M(2)": -6.9}, "spread_across_methods_in_powers_of_ten": 2.6, "in_ωB97M-V": {"set_by": "the saddle", "ΔH_kJ_per_mol": 217, "log10_of_the_prefactor_of_exp(−ΔH/RT)_per_s": 13.0}}, "400 °C": {"log10_of_the_rate_per_s": {"ωB97M-V": -3.8, "PBE0-D3(BJ)": -2.9, "r²SCAN-D4": -1.6, "ωB97M(2)": -3.8}, "spread_across_methods_in_powers_of_ten": 2.2, "in_ωB97M-V": {"set_by": "the saddle", "ΔH_kJ_per_mol": 217, "log10_of_the_prefactor_of_exp(−ΔH/RT)_per_s": 13.1}}}, "species": [{"species": "Bi(NEt2)3", "name": "tris(diethylamido)bismuth", "formula": "C12H30BiN3", "spin": "singlet", "starts_relaxed": {"by the learned potential": 76, "by DFT, until clearly higher": 2}, "in_PBE0-D3(BJ)": {"bonds_to_the_centre": [{"ligand": "NEt2", "count": 2, "distances_Å": {"Bi–N": 2.141}, "bond_order": 0.81, "relaxed_force_constant_N_per_m": 204, "ligand's_intrinsic_charge_e": -0.36}, {"ligand": "NEt2", "count": 1, "distances_Å": {"Bi–N": 2.153}, "bond_order": 0.81, "relaxed_force_constant_N_per_m": 195, "ligand's_intrinsic_charge_e": -0.36}], "angles_degrees": {"N–Bi–N": [90, 91, 105]}, "centre's_charge_e": {"intrinsic": 1.07, "Bader": 1.46}, "dipole_moment_D": 1.12, "highest_filled_level_eV": -5.49, "orbital_gap_eV": 5.11, "zero_point_energy_kJ_per_mol": 1090.3, "entropy_at_298_K_J_per_mol_K": 671, "strongest_harmonic_infrared_bands_[cm⁻¹,km/mol]": [[1034, 131], [2965, 151], [3006, 126], [3108, 122], [3122, 160]], "atoms_Å": "Bi 0.000 0.000 0.000; C 0.189 4.138 1.573; C -0.517 2.830 1.247; N 0.071 2.137 0.121; C -0.053 2.792 -1.163; C -1.474 2.987 -1.679; H 0.084 4.872 0.772; H 1.255 3.967 1.736; H -0.233 4.580 2.479; H -0.447 2.167 2.113; H -1.590 3.029 1.103; H 0.450 3.767 -1.128; H 0.512 2.207 -1.899; H -2.063 3.616 -1.010; H -1.467 3.465 -2.662; H -1.992 2.028 -1.772; C 3.096 -0.297 2.028; C 1.830 0.469 2.394; N 0.571 -0.168 2.053; C 0.336 -1.465 2.662; C 0.109 -1.373 4.163; H 3.157 -1.259 2.540; H 3.982 0.279 2.302; H 3.142 -0.488 0.952; H 1.841 0.679 3.471; H 1.849 1.444 1.901; H -0.558 -1.892 2.200; H 1.151 -2.179 2.470; H -0.130 -2.358 4.572; H -0.718 -0.697 4.385; H 0.994 -1.007 4.687; C -2.435 -1.282 -1.813; C -2.988 -0.661 -0.547; N -2.021 -0.530 0.520; C -2.596 0.041 1.721; C -3.472 -0.935 2.493; H -3.241 -1.471 -2.523; H -1.941 -2.233 -1.598; H -1.714 -0.631 -2.317; H -3.446 0.314 -0.795; H -3.815 -1.291 -0.197; H -1.781 0.365 2.372; H -3.185 0.943 1.482; H -2.901 -1.823 2.772; H -4.338 -1.261 1.914; H -3.847 -0.468 3.407"}}, {"species": "BiH(NEt2)2", "name": "bis(diethylamido)hydridobismuth", "formula": "C8H21BiN2", "spin": "singlet", "starts_relaxed": {"by the learned potential": 48, "by DFT, until clearly higher": 2}, "in_PBE0-D3(BJ)": {"bonds_to_the_centre": [{"ligand": "H", "count": 1, "distances_Å": {"Bi–H": 1.794}, "bond_order": 0.94, "relaxed_force_constant_N_per_m": 190, "ligand's_intrinsic_charge_e": -0.13}, {"ligand": "NEt2", "count": 1, "distances_Å": {"Bi–N": 2.159}, "bond_order": 0.8, "relaxed_force_constant_N_per_m": 190, "ligand's_intrinsic_charge_e": -0.35}, {"ligand": "NEt2", "count": 1, "distances_Å": {"Bi–N": 2.141}, "bond_order": 0.85, "relaxed_force_constant_N_per_m": 198, "ligand's_intrinsic_charge_e": -0.34}], "angles_degrees": {"H–Bi–N": [89, 95], "N–Bi–N": [98]}, "centre's_charge_e": {"intrinsic": 0.82, "Bader": 1.26}, "dipole_moment_D": 1.33, "highest_filled_level_eV": -5.77, "orbital_gap_eV": 5.33, "zero_point_energy_kJ_per_mol": 742.8, "entropy_at_298_K_J_per_mol_K": 541, "strongest_harmonic_infrared_bands_[cm⁻¹,km/mol]": [[1066, 85], [1218, 89], [1804, 241], [2935, 109], [3105, 89]], "atoms_Å": "Bi 0.000 0.000 0.000; H -0.214 0.746 -1.617; C -2.806 2.353 -0.022; C -2.909 0.917 -0.522; N -2.147 -0.074 0.206; C -2.653 -0.326 1.539; C -2.060 -1.577 2.154; H -3.119 2.439 1.021; H -3.436 3.019 -0.615; H -1.777 2.717 -0.097; H -2.602 0.885 -1.572; H -3.965 0.610 -0.500; H -2.509 0.517 2.236; H -3.742 -0.458 1.457; H -2.518 -1.786 3.123; H -0.984 -1.477 2.327; H -2.216 -2.438 1.502; C 1.904 -3.825 -0.340; C 0.872 -2.877 0.251; N 0.296 -1.987 -0.742; C -0.755 -2.623 -1.513; C -1.084 -1.900 -2.800; H 1.470 -4.462 -1.112; H 2.720 -3.259 -0.792; H 2.317 -4.477 0.434; H 0.093 -3.462 0.769; H 1.365 -2.282 1.029; H -1.677 -2.744 -0.921; H -0.417 -3.635 -1.762; H -1.524 -0.921 -2.609; H -1.805 -2.477 -3.382; H -0.185 -1.757 -3.403"}}, {"species": "EtN=CHMe", "name": "N-ethylethanimine", "formula": "C4H9N", "smiles": "CC=NCC", "spin": "singlet"}], "run_times": ["search over shapes, conformers and spins, with the learned potential OrbMol-v2, 3 runs (14 to 46 atoms): 39 to 876 s each on 4 vCPUs (AMD EPYC).", "PBE0-D3(BJ) relaxations and vibrations, in the DFT code, 2 runs (32 to 46 atoms): 652 to 1,339 s each on 16 vCPUs (AMD EPYC).", "single points in four functionals, with PBE0's charges and bond orders, in the DFT code, 3 runs (32 to 46 atoms): 232 to 510 s each on 16 vCPUs (AMD EPYC).", "PBE0-D3(BJ) relaxations and vibrations, in the DFT code (14 atoms): 23 s on 4 vCPUs (AMD EPYC).", "single points in four functionals, with PBE0's charges and bond orders, in the DFT code (14 atoms): 47 s on 4 vCPUs (AMD EPYC).", "PBE0 single points without and with spin–orbit coupling, in the DFT code, 3 runs (32 to 46 atoms): 26 to 59 s each on 16 vCPUs (AMD EPYC).", "PBE0 single points without and with spin–orbit coupling, in the DFT code (14 atoms): 5 s on 4 vCPUs (AMD EPYC).", "search for the saddle point, with the learned potential OrbMol-v2 (46 atoms): 2,518 s on 4 vCPUs (AMD EPYC).", "PBE0-D3(BJ) saddle search and vibrations, in the DFT code (46 atoms): 2,231 s on 16 vCPUs (AMD EPYC)."]}